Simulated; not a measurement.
{"material": "amorphous B₄₄H₃₀Si₂₆ at 1.751 g/cm³", "family": "covalent amorphous films", "design": {"base": "B", "second": "Si", "second_percent": 26, "third": "H", "third_percent": 30, "fourth": null, "fourth_percent": 0, "packing": 82}, "nominal_atomic_percent": {"B": 44.0, "H": 30.0, "Si": 26.0}, "method": "One cell of this glass, which learned potentials quenched from the melt and DFT then relaxed. One cell's values scatter about the glass's. Springs hindered gas molecules from forming while it was hot, and where there is Si they also hinder any O from bonding to C or H. The density is an input. So fast a quench leaves far more dangling bonds than a real film has, and the composition may really crystallise or unmix. VASP then calculated the cells in r²SCAN+rVV10 at one k-point, without spin. A cell counts as relaxed if no force is over 0.15 eV/Å. A learned potential proposes how the ions follow a strain or a field, and directions in which it slides are pinned. That can leave one cell's modulus a fifth too high. The moduli are Voigt's averages, an upper bound. Neighbours are counted within 0.4 Å of the sum of their covalent radii but not across four-membered rings, and their means are over the atoms other than hydrogen. The mean bond length averages each kind of bond's median, and leaves out bonds to hydrogen. The formation energy is from the elements' crystals and molecules, whose runs had their own cutoff and k-meshes, with no correction. The electrons' responses are plain r²SCAN's. The spectrum is of independent electrons on a finer mesh, with the empty bands raised by HSE06's shift. The index is at 633 nm, from ε∞ in a finite field, with that spectrum's dispersion. A defect's absorption can pull a cell's index below √ε∞.", "check_against_measurements": {"summary": "Against measurements on deposited films, at their measured densities, this method's mean error, and its root-mean-square error in a change, were: Young's modulus 15% high and 31% (9 cases, and 4 with no value); index 31% high and 76% (10 cases, and 7 with no value); dielectric constant κ 4% low and 23% (13 cases, and 1 with no value). Over amorphous materials of all sorts, they were 1% high and 2% for 50 bond lengths, and 1% high and 13% for 53 coordination numbers. The index did no better than predicting no change. No formation energy or thermal conductivity was compared.", "properties": {"Young's modulus": {"bar": "missed, with an error in a change of 31%, against a bar of 22% and 143% for predicting no change", "least_change_taken_as_resolved": "37%"}, "dielectric constant κ": {"bar": "missed, with an error in a change of 23%, against a bar of 15% and 40% for predicting no change", "least_change_taken_as_resolved": "27%"}, "mean bond length": {"bar": "missed, with an error in a change of 2.7% among films, against a bar of 2% and 22% for predicting no change", "least_change_taken_as_resolved": "4%"}, "mean coordination number": {"bar": "missed, with an error in a change of 13% (15% among films), against a bar of 10% and 69% for predicting no change", "least_change_taken_as_resolved": "17%"}}, "failed": {"refractive index": "an error in a change of 76%, against a bar of 3.5% and 18% for predicting no change"}}, "atoms_in_the_cell": {"B": 56, "H": 38, "Si": 33}, "density_g_per_cm3": 1.751, "youngs_modulus_gpa": 77.031, "mean_coordination": 5.202, "mean_bond_length_angstrom": 1.944, "formation_energy_ev_per_atom": 0.109, "pressure_gpa": -0.595, "bulk_modulus_gpa": 49.938, "shear_modulus_gpa": 30.988, "hse06_gap_between_levels_at_gamma_ev": 0.852, "failures": ["It gave no response to a field. Its ε∞ was very uneven or far too large, as a level in the gap can make it, and is left out."], "structure_from_the_learned_potential": {"cubic_cell_side_angstrom": 11.42, "positions_angstrom": {"B": [[3.024, 8.191, 6.849], [6.206, 5.904, 10.864], [10.002, 11.371, 2.604], [7.789, 4.795, 8.721], [1.558, 9.117, 6.432], [7.476, 6.506, 8.365], [0.178, 3.399, 8.517], [8.238, 7.525, 9.579], [8.348, 10.89, 1.85], [6.201, 8.437, 5.54], [3.159, 3.807, 8.845], [1.564, 7.446, 5.887], [1.801, 2.533, 9.143], [3.498, 2.224, 8.231], [0.5, 1.806, 7.929], [8.9, 2.098, 1.012], [5.024, 8.297, 2.706], [1.868, 3.59, 6.253], [7.784, 5.462, 0.078], [3.686, 8.18, 3.824], [7.744, 0.797, 0.879], [0.75, 4.638, 7.425], [7.482, 7.14, 11.139], [11.296, 10.505, 1.475], [2.126, 1.24, 7.852], [6.998, 4.431, 10.283], [6.467, 7.215, 9.676], [10.073, 0.199, 10.566], [10.501, 10.145, 11.362], [2.191, 9.114, 3.649], [3.552, 9.783, 4.532], [3.818, 4.209, 3.244], [5.237, 8.388, 9.74], [8.698, 10.781, 0.022], [0.963, 8.691, 4.802], [9.649, 9.845, 1.451], [3.003, 2.048, 6.552], [8.749, 4.764, 10.21], [0.17, 3.102, 6.788], [8.576, 1.087, 2.371], [1.948, 7.4, 4.084], [3.515, 3.579, 7.113], [2.468, 4.823, 7.608], [1.926, 10.186, 5.063], [0.081, 0.183, 0.106], [6.219, 5.538, 9.12], [9.031, 6.033, 9.029], [9.05, 6.439, 10.734], [4.415, 8.588, 5.539], [10.496, 1.691, 0.27], [1.305, 1.816, 6.404], [1.521, 4.379, 8.984], [0.026, 0.82, 1.69], [10.137, 1.773, 2.143], [8.778, 1.219, 10.97], [3.239, 9.816, 6.249]], "H": [[4.168, 5.292, 2.818], [7.972, 10.114, 10.791], [10.045, 6.735, 11.328], [8.287, 1.71, 10.012], [3.694, 1.568, 5.707], [11.138, 0.977, 8.226], [10.642, 3.476, 9.194], [3.716, 10.651, 6.935], [5.31, 9.585, 2.657], [2.935, 5.891, 7.448], [8.616, 3.295, 0.913], [9.548, 3.93, 10.433], [6.567, 0.907, 0.749], [4.555, 4.01, 6.481], [10.184, 0.188, 9.391], [5.24, 5.276, 8.508], [1.84, 3.983, 5.054], [2.228, 0.08, 8.199], [6.576, 3.349, 10.559], [4.439, 1.672, 8.706], [8.666, 8.61, 9.326], [3.874, 4.186, 9.704], [6.235, 9.81, 0.654], [7.926, 3.972, 7.865], [6.768, 10.169, 7.883], [4.938, 7.934, 1.458], [9.28, 1.525, 4.992], [10.421, 2.664, 2.888], [11.049, 2.631, 11.224], [1.772, 2.129, 10.261], [1.098, 0.345, 10.947], [7.396, 7.954, 0.586], [10.058, 6.06, 8.4], [10.645, 3.174, 6.063], [7.501, 10.319, 2.456], [1.338, 5.134, 9.916], [5.518, 9.579, 9.512], [5.204, 5.876, 0.099]], "Si": [[1.589, 9.492, 1.802], [2.221, 9.962, 9.825], [9.586, 6.62, 5.397], [7.147, 9.952, 6.466], [4.547, 4.889, 4.93], [9.071, 8.229, 2.648], [7.121, 3.651, 3.412], [0.963, 6.051, 2.848], [8.392, 4.724, 1.82], [6.392, 0.25, 5.076], [3.429, 6.803, 5.392], [10.3, 11.318, 4.641], [0.047, 6.447, 6.794], [0.071, 9.101, 9.923], [5.046, 9.116, 0.148], [1.071, 0.582, 4.88], [1.531, 7.32, 0.95], [1.572, 1.569, 2.772], [6.775, 7.812, 3.636], [5.023, 2.835, 2.591], [4.79, 10.994, 3.613], [3.769, 0.926, 1.991], [6.707, 5.573, 4.662], [7.963, 1.636, 4.152], [3.239, 10.524, 0.476], [9.971, 6.069, 3.038], [7.415, 6.948, 6.403], [11.292, 8.871, 7.587], [9.521, 9.992, 6.375], [3.454, 8.213, 8.846], [1.653, 7.344, 10.116], [10.349, 8.688, 4.563], [1.898, 3.891, 3.193]]}}, "structure_relaxed_by_dft": {"cubic_cell_side_angstrom": 11.42, "positions_angstrom": {"B": [[3.046, 8.18, 6.793], [6.193, 5.982, 10.845], [9.958, 11.363, 2.611], [7.663, 4.793, 8.667], [1.563, 9.09, 6.393], [7.471, 6.538, 8.336], [0.27, 3.503, 8.62], [8.321, 7.481, 9.566], [8.32, 10.873, 1.875], [6.202, 8.485, 5.422], [3.239, 3.866, 8.871], [1.586, 7.41, 5.815], [1.879, 2.624, 9.251], [3.558, 2.238, 8.339], [0.56, 1.862, 8.114], [8.829, 2.073, 1.035], [5.011, 8.31, 2.64], [1.91, 3.544, 6.304], [7.743, 5.412, 0.041], [3.688, 8.176, 3.758], [7.668, 0.808, 0.951], [0.825, 4.668, 7.425], [7.55, 7.121, 11.125], [11.295, 10.485, 1.432], [2.169, 1.276, 7.988], [6.866, 4.46, 10.232], [6.53, 7.292, 9.669], [9.985, 0.169, 10.563], [10.517, 10.129, 11.358], [2.196, 9.115, 3.58], [3.548, 9.785, 4.489], [3.787, 4.167, 3.236], [5.292, 8.461, 9.69], [8.635, 10.762, 0.056], [0.967, 8.674, 4.743], [9.598, 9.848, 1.437], [3.048, 2.001, 6.641], [8.631, 4.669, 10.138], [0.211, 3.108, 6.893], [8.504, 1.111, 2.41], [1.963, 7.395, 4.018], [3.588, 3.554, 7.122], [2.564, 4.827, 7.558], [1.93, 10.17, 5.03], [0.028, 0.167, 0.099], [6.159, 5.641, 9.096], [8.998, 5.936, 8.979], [9.062, 6.313, 10.692], [4.425, 8.588, 5.486], [10.429, 1.662, 0.272], [1.321, 1.784, 6.523], [1.634, 4.484, 8.947], [11.394, 0.807, 1.722], [10.099, 1.766, 2.155], [8.697, 1.149, 10.986], [3.229, 9.81, 6.202]], "H": [[4.197, 5.278, 2.876], [7.917, 10.091, 10.814], [10.096, 6.532, 11.275], [8.143, 1.625, 10.049], [3.724, 1.439, 5.827], [11.175, 1.074, 8.457], [10.724, 3.659, 9.267], [3.68, 10.661, 6.903], [5.387, 9.637, 2.642], [3.036, 5.893, 7.392], [8.547, 3.255, 0.82], [9.346, 3.756, 10.34], [6.49, 0.919, 0.807], [4.632, 3.956, 6.451], [10.06, 0.09, 9.381], [5.154, 5.479, 8.481], [1.845, 3.903, 5.097], [2.244, 0.044, 8.442], [6.371, 3.4, 10.486], [4.522, 1.72, 8.812], [8.832, 8.534, 9.317], [3.991, 4.271, 9.689], [6.292, 9.811, 0.656], [7.727, 3.979, 7.788], [6.786, 9.971, 7.967], [4.859, 8.028, 1.382], [9.15, 1.89, 5.093], [10.381, 2.676, 2.893], [10.971, 2.612, 11.228], [1.874, 2.276, 10.389], [1.053, 0.338, 10.939], [7.497, 7.929, 0.589], [9.999, 5.892, 8.331], [10.642, 3.142, 6.225], [7.479, 10.294, 2.504], [1.428, 5.456, 9.803], [5.485, 9.681, 9.477], [5.194, 6.013, 0.092]], "Si": [[1.602, 9.508, 1.716], [2.283, 10.081, 9.709], [9.666, 6.601, 5.353], [7.203, 9.807, 6.557], [4.542, 4.879, 4.896], [9.052, 8.229, 2.59], [7.104, 3.633, 3.404], [0.901, 6.021, 2.84], [8.364, 4.653, 1.769], [6.423, 0.156, 5.189], [3.435, 6.804, 5.324], [10.304, 11.21, 4.637], [0.1, 6.446, 6.777], [0.154, 9.071, 9.968], [5.099, 9.184, 0.083], [1.042, 0.557, 4.962], [1.493, 7.282, 0.917], [1.532, 1.53, 2.83], [6.776, 7.83, 3.552], [5.022, 2.873, 2.508], [4.834, 10.953, 3.603], [3.739, 0.924, 2.026], [6.69, 5.602, 4.61], [7.944, 1.629, 4.228], [3.284, 10.593, 0.406], [9.921, 6.063, 2.988], [7.513, 6.904, 6.349], [11.338, 8.772, 7.614], [9.559, 9.913, 6.408], [3.526, 8.278, 8.78], [1.797, 7.203, 10.084], [10.357, 8.688, 4.499], [1.876, 3.857, 3.167]]}}, "run_times": ["melt and quenches on learned NEPs in LAMMPS, and an anneal on PET-MAD-S 1.6, 6 runs (127 to 130 atoms): 6,274 to 7,829 s each on 4 vCPUs (AMD EPYC).", "r²SCAN+rVV10 relaxation in VASP, 6 runs (127 to 130 atoms): 808 to 2,410 s each on 16 vCPUs (AMD EPYC, Intel Xeon).", "r²SCAN response to a field in VASP, 4 runs (127 atoms): 606 to 2,048 s each on 16 vCPUs (AMD EPYC, Intel Xeon).", "r²SCAN+rVV10 force constants in VASP, 4 runs (127 atoms): 514 to 1,010 s each on 16 vCPUs (AMD EPYC).", "r²SCAN+rVV10 elastic constants in VASP, 6 runs (127 to 130 atoms): 864 to 1,824 s each on 16 vCPUs (AMD EPYC, Intel Xeon).", "HSE06 levels in VASP, 4 runs (127 atoms): 51 to 87 s each on 16 vCPUs (AMD EPYC, Intel Xeon).", "r²SCAN optical spectrum in VASP, 4 runs (127 atoms): 216 to 454 s each on 16 vCPUs (AMD EPYC, Intel Xeon).", "r²SCAN response to a field in VASP (again, by damped steps, as the Born charges had missed their sum rule), 2 runs (127 atoms): 3,078 to 5,916 s each on 16 vCPUs (AMD EPYC)."]}